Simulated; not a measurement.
{"formula": "La2AgGeSe5", "space_group": "Cmc2_1", "property": "relaxed structure and formation energy", "method": {"name": "r²SCAN+rVV10", "program": "dft"}, "notes": ["The hull is built from a list of measured and predicted phases of these elements, in the same method. Most of those were relaxed by a learned potential and then loosely by DFT, which in a few left the potential's cell as it was.", "In our tests the cohesive energies of 22 transition metals missed by 0.4 eV per atom on average, and a compound carries its elements' errors in proportion.", "The states at the Fermi level are averaged over about 0.1 eV.", "A label such as La1 counts that element's sites, in the structure's order.", "Our list of phases has no other structure of this formula, so none was compared."], "values": {"formation_energy_eV_per_atom": -1.373, "energy_above_hull_meV_per_atom": 94, "cohesive_energy_eV_per_atom": 4.62, "band_gap_eV": 0.0, "states_at_fermi_level_per_eV_per_atom": 0.05, "unenhanced_sommerfeld_coefficient_mJ_per_K2_per_mol_of_atoms": 0.12, "density_g_per_cm3": 6.31, "volume_Å3_per_atom": 24.94, "magnetic_order": "none", "dimensions_of_bonding": 3, "is_polar": true, "nearest_neighbours_Å": {"Ge–Se": 2.43, "Ag–Se": 2.63, "La–Se": 2.99}, "neighbours": {"Ag": "6 Se at 2.63 to 3.15 Å, 2 Ge at 3.57 Å and 1 La at 3.58 Å [AgSe₆ octahedron, uneven bonds, angles 80 to 104°]", "La1": "8 Se at 3.06 to 3.33 Å", "La2": "8 Se at 2.99 to 3.37 Å and 1 Ag at 3.58 Å [1 more Se at 4.11 Å]", "Ge": "4 Se (1 at 2.43 and 3 at 2.45 Å) [GeSe₄, with angles of 88, 106, 112 and 126°]", "Se1": "2 Ge at 2.45 Å (126° apart), 1 Ag at 3.15 Å and 2 La at 3.33 and 3.34 Å", "Se2": "2 Ag at 2.77 Å and 3 La (2 at 2.99 and 1 at 3.06 Å)", "Se3": "1 Ge at 2.43 Å, 2 Ag at 3.06 Å and 3 La (2 at 3.15 and 1 at 3.37 Å)", "Se4": "1 Ag at 2.63 Å and 4 La (2 at 3.07 and 2 at 3.14 Å)", "Se5": "1 Ge at 2.45 Å and 4 La (2 at 3.18 and 2 at 3.21 Å)"}, "shortest_distances_of_other_pairs_Å": {"La–Ge": 3.98}, "lowest_mixture_of_other_formulas": [{"formula": "La3AgGeSe7", "space_group": "P6_3", "share_of_atoms": 0.889, "formation_energy_eV_per_atom": -1.63, "structure_is_by_analogy": true}, {"formula": "GeSe", "space_group": "R-3m", "share_of_atoms": 0.074, "formation_energy_eV_per_atom": -0.242, "structure_is_from": "Alexandria"}, {"formula": "Ag", "share_of_atoms": 0.037}], "energy_above_that_mixture_meV_per_atom": 94}, "structure": {"cell": {"a": 4.361, "b": 17.749, "c": 11.602}, "sites": [["Ag", "4a", 0, 0.2197, 0], ["La", "4a", 0, 0.1223, 0.3466], ["La", "4a", 0, 0.1263, 0.7262], ["Ge", "4a", 0, 0.4323, 0.5725], ["Se", "4a", 0, 0.0425, 0.9842], ["Se", "4a", 0, 0.2949, 0.3548], ["Se", "4a", 0, 0.3136, 0.6775], ["Se", "4a", 0, 0.3661, 0.0321], ["Se", "4a", 0, 0.4974, 0.7583]], "relaxed_in": "r²SCAN+rVV10", "before_relaxation": {"source": "a calculated one from the Alexandria database", "space_group": "Cmc2_1", "cell": {"a": 4.325, "b": 18.106, "c": 11.79}, "sites": [["Ag", "4a", 0, 0.225, 0], ["La", "4a", 0, 0.121, 0.3493], ["La", "4a", 0, 0.1271, 0.7305], ["Ge", "4a", 0, 0.4314, 0.5724], ["Se", "4a", 0, 0.0424, 0.9724], ["Se", "4a", 0, 0.2924, 0.3559], ["Se", "4a", 0, 0.3142, 0.6806], ["Se", "4a", 0, 0.369, 0.036], ["Se", "4a", 0, 0.4973, 0.7583]]}}, "notes_on_the_results": {"notes": ["DFT reaches this structure both by itself and after a learned potential has taken the relaxation's first steps. No distortion of lower symmetry was looked for, except any that an order of spins or orbitals brings, so the crystal may be unstable against one.", "Through its 6 Se, Ag shares a face with 1 La, edges with 2 Ag, 5 La and 2 Ge, and corners with 5 La. Through its 8 Se, La1 shares faces with 3 La, edges with 3 Ag, 3 La and 2 Ge, and corners with 3 Ag, 4 La and 2 Ge. Through its 8 Se, La2 shares faces with 1 Ag and 3 La, edges with 2 Ag and 3 La, and corners with 2 Ag, 4 La and 5 Ge. Through its 4 Se, Ge shares edges with 2 Ag and 2 La, and corners with 7 La and 2 Ge (Ge–Se–Ge 126°).", "The formation energy is relative to fcc Ag, double hcp La, diamond Ge and trigonal Se.", "The GeSe in the mixture lies 29 meV per atom below a measured form, which is in space group Pnma (COD 1528768).", "No lower state came from starting with parallel spins."], "on_the_method": {"known_error": "On compounds with a large volume per atom in our tests, it missed measured formation enthalpies by 0.06 eV per atom and volumes by 1.7% on average. Its competing phases and elements may have used any of our builds. Put on one zero, their energies agreed within 0.13 meV per atom in nine of ten, but about one magnetic run in fifty ended in another state."}}, "run_times": {"relaxation_and_ground_state": ["The learned potential PET-MAD, first guess at the structure, which DFT may not use (18 atoms): 10 s on 4 vCPUs (Intel Xeon).", "r²SCAN+rVV10 single point, 2 runs (18 atoms, 24 k-points, spin-polarised): 33 to 38 s each on 4 vCPUs (AMD EPYC).", "r²SCAN+rVV10 single point, 4 runs (18 atoms): from 10 s (80 k-points, light settings) to 40 s (240 k-points) on 16 vCPUs (AMD EPYC), summing to 88 s.", "r²SCAN+rVV10 relaxation, 2 runs (18 atoms, 6 steps): 30 s (120 k-points) and 30 s (40 k-points) on 16 vCPUs (AMD EPYC).", "r²SCAN+rVV10 single point with band energies (18 atoms, 120 k-points, bands at 118 k-points): 59 s on 16 vCPUs (AMD EPYC).", "Together these used 61 vCPU-minutes."]}}